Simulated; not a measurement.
{"material": "I4/mmm In(101) on P6₃/mmc Ti(0001)", "family": "joints between two conductors", "design": {"substrate": "Ti", "film": "In", "fit": 1}, "method": "One abrupt interface between two stoichiometric slabs in vacuum, at 0 K, with the film strained to the substrate. Indices are on the axes of each space group's standard setting. Each crystal was relaxed beforehand in r²SCAN+rVV10 in VASP. The learned potential PET-MAD ranked its faces and endings, and with D3 chose the arrangement, and but for magnetic metals and some other magnets set the film's thinning and inner displacements and each slab's far face, which DFT holds as they are. r²SCAN+rVV10 in our DFT code (PAW, 480 eV, dipole correction) relaxed up to 6 Å on each side of the interface, and the same atoms of each slab alone, for up to three pairs of endings. The values are those of the pair with the highest work of separation less the cost of its two cuts, which is the potential's less what the bare slabs gain in DFT.", "check_against_measurements": {"summary": "The works were compared with published values for 30 pairs. The 6 pairs of solid elements, whose values rest on estimated surface energies, were 0.27 J/m² off (root mean square), but the 24 of a metal on a carbide, nitride or boride, mostly measured as liquid drops and then raised by 28% (the median by which the solid metals' calculated surface energies exceed their liquids' measured surface tensions), were 1.3 J/m² too high on average, and their differences hardly beat predicting none (1.15 against 1.26 J/m²). The work functions of 41 faces, nearly all of elements, were 0.31 eV off, and 0.11 eV too low on average. Works between other compounds, and the distance, are unchecked. About a fifth of the library was added after this comparison: most of its magnets, ordered alloys and semimetals, every crystal of over 24 atoms, and those with Pr, Nd or a noble gas.", "properties": {"work of separation": {"bar": "missed, with an error in a change of 1.18 J/m², against a bar of 0.45 and 1.44 for predicting no change", "least_change_taken_as_resolved": "1.45 J/m²"}, "contact potential": {"bar": "missed, with an error in a change of 0.41 eV, against a bar of 0.30 and 0.82 for predicting no change", "least_change_taken_as_resolved": "0.45 eV"}}}, "warnings": ["Nothing tests how far the two crystals would react in time, or whether this interface could be grown. Other faces, endings or oxygen contents can give very different values."], "caution": "Some of these results are doubtful; see the notes after them.", "substrate": {"formula": "Ti", "space_group": "P6_3/mmc", "face": "(0001)", "cells_in_the_ending": 1, "outer_planes_before_relaxing": "Ti, Ti at 2.3 Å", "bare_work_function_eV": 4.68}, "film": {"formula": "In", "space_group": "I4/mmm", "face": "(101)", "cells_in_the_ending": 1, "outer_planes_before_relaxing": "In, In at 2.7 Å", "note": "The lattice lengths are the unstrained crystal's, and the bare levels the strained film's.", "bare_work_function_eV": 4.01}, "fit": "7 cells of In(101) on 9 of Ti(0001), with [12-1] along [11-20], in 66.9 Å² and 80 atoms; the film is strained by +0.5% and −0.2% in the plane and −0.1% along its normal", "values": {"work_of_separation_J_per_m2": 2.71, "shortest_distance_across_A": 2.69, "contact_potential_eV": -0.67}, "standard_errors": {}, "definitions": {"work_of_separation_J_per_m2": "The energy to part the interface into two relaxed slabs, with the film still strained.", "shortest_distance_across_A": "The shortest distance between an atom of the substrate and one of the film.", "contact_potential_eV": "The film's work function less the substrate's, on the bare faces that join."}, "search": ["the learned potential PET-MAD, with D3's dispersion, relaxed 32 placings, and has a work of separation of 2.80 J/m² for this one", "Ti ends, before relaxing and in one cell of its face, in Ti, Ti at 2.3 Å"], "other_endings": [], "bonding": "shortest distance across 2.69 Å (In–Ti, the film's atom first); contacts within 1.17 times their covalent radii and 0.7 Å of both atoms' shortest: In–Ti 28.4 per nm² at 2.69–3.15 Å", "structure": {"cell_A": [[8.79, 0.0, 0.0], [-4.395, 7.612, 0.0], [0.0, 0.0, 35.84]], "symbols": "Ti Ti Ti Ti Ti Ti Ti Ti Ti Ti Ti Ti Ti Ti Ti Ti Ti Ti Ti Ti Ti Ti Ti Ti Ti Ti Ti Ti Ti Ti Ti Ti Ti Ti Ti Ti Ti Ti Ti Ti Ti Ti Ti Ti Ti In In In In In In In In In In In In In In In In In In In In In In In In In In In In In In In In In In In", "substrate_atoms": 45, "positions_from_the_learned_potential_A": [[1.46, 0.85, 6.86], [0.0, 1.69, 9.03], [1.46, 0.85, 11.39], [0.1, 1.75, 13.63], [1.41, 0.86, 16.0], [-0.01, 3.38, 6.86], [-1.46, 4.23, 9.03], [-0.0, 3.38, 11.39], [-1.46, 4.18, 13.77], [-0.01, 3.35, 16.04], [-1.47, 5.92, 6.86], [-2.93, 6.77, 9.03], [-1.46, 5.92, 11.39], [-2.95, 6.78, 13.77], [-1.45, 5.91, 16.05], [4.39, 0.85, 6.86], [2.93, 1.69, 9.03], [4.39, 0.85, 11.39], [2.94, 1.67, 13.78], [4.43, 0.83, 16.05], [2.92, 3.38, 6.86], [1.46, 4.23, 9.03], [2.93, 3.38, 11.39], [1.46, 4.22, 13.78], [2.94, 3.37, 16.07], [1.46, 5.92, 6.86], [0.0, 6.77, 9.03], [1.46, 5.92, 11.39], [0.05, 6.78, 13.78], [1.53, 5.95, 16.01], [7.32, 0.85, 6.86], [5.86, 1.69, 9.03], [7.32, 0.85, 11.39], [5.76, 1.73, 13.63], [7.32, 0.83, 15.47], [5.85, 3.38, 6.86], [4.39, 4.23, 9.03], [5.86, 3.38, 11.39], [4.42, 4.23, 13.77], [5.89, 3.3, 16.0], [4.39, 5.92, 6.86], [2.93, 6.77, 9.03], [4.39, 5.92, 11.39], [2.95, 6.64, 13.63], [4.41, 5.94, 16.03], [4.62, 3.95, 28.98], [-2.27, 4.29, 26.28], [5.27, 5.73, 23.65], [4.68, 4.0, 21.05], [4.49, 2.48, 18.47], [4.0, 7.21, 28.98], [-2.9, 7.56, 26.28], [0.25, 1.38, 23.65], [3.91, 7.21, 20.9], [2.98, 5.19, 18.47], [-1.03, 2.86, 28.98], [0.87, 3.21, 26.28], [-0.38, 4.65, 23.65], [-0.94, 2.76, 21.0], [7.35, 0.87, 18.16], [-1.65, 6.12, 28.98], [0.24, 6.47, 26.28], [3.39, 0.3, 23.65], [-1.64, 6.07, 21.05], [-1.58, 4.12, 18.44], [2.11, 1.77, 28.98], [4.0, 2.12, 26.28], [2.76, 3.56, 23.65], [2.16, 1.67, 21.12], [-2.97, 6.93, 18.45], [1.48, 5.04, 28.98], [3.38, 5.38, 26.28], [2.13, 6.82, 23.65], [1.43, 5.02, 21.04], [1.37, 2.52, 18.45], [5.25, 0.69, 28.98], [7.14, 1.03, 26.28], [5.9, 2.47, 23.65], [5.27, 0.74, 20.98], [0.17, 6.72, 18.47]], "relaxed_positions_A": [[1.46, 0.85, 6.86], [0.0, 1.69, 9.03], [1.46, 0.85, 11.39], [0.09, 1.74, 13.63], [1.41, 0.89, 16.0], [-0.01, 3.38, 6.86], [-1.46, 4.23, 9.03], [0.0, 3.38, 11.39], [-1.47, 4.19, 13.75], [-0.03, 3.34, 15.98], [-1.47, 5.92, 6.86], [-2.93, 6.77, 9.03], [-1.46, 5.92, 11.39], [-2.97, 6.81, 13.75], [-1.45, 5.93, 15.98], [4.39, 0.85, 6.86], [2.93, 1.69, 9.03], [4.39, 0.85, 11.39], [2.94, 1.65, 13.78], [4.46, 0.81, 16.01], [2.92, 3.38, 6.86], [1.46, 4.23, 9.03], [2.93, 3.38, 11.39], [1.44, 4.22, 13.76], [2.97, 3.38, 16.0], [1.46, 5.92, 6.86], [0.0, 6.77, 9.03], [1.46, 5.92, 11.39], [0.06, 6.78, 13.75], [1.53, 5.88, 16.0], [7.32, 0.85, 6.86], [5.86, 1.69, 9.03], [7.32, 0.85, 11.39], [5.74, 1.76, 13.63], [7.31, 0.81, 15.49], [5.85, 3.38, 6.86], [4.39, 4.23, 9.03], [5.86, 3.38, 11.39], [4.43, 4.26, 13.76], [5.88, 3.31, 15.98], [4.39, 5.92, 6.86], [2.93, 6.77, 9.03], [4.39, 5.92, 11.39], [2.92, 6.63, 13.64], [4.41, 5.98, 16.01], [3.46, 5.22, 29.34], [-3.43, 5.56, 26.64], [4.11, 7.0, 24.01], [4.64, 3.99, 21.02], [4.47, 2.4, 18.47], [2.84, 8.48, 29.34], [-4.06, 8.82, 26.64], [-0.91, 2.65, 24.01], [3.8, 7.19, 20.95], [3.11, 5.22, 18.5], [-2.19, 4.13, 29.34], [-0.3, 4.47, 26.64], [-1.54, 5.91, 24.01], [-0.91, 2.73, 20.99], [7.5, 0.97, 18.17], [-2.82, 7.39, 29.34], [-0.92, 7.74, 26.64], [2.23, 1.56, 24.01], [-1.66, 5.99, 21.04], [-1.52, 4.17, 18.43], [0.95, 3.04, 29.34], [2.84, 3.39, 26.64], [1.6, 4.83, 24.01], [2.08, 1.52, 21.06], [-2.89, 6.95, 18.47], [0.32, 6.3, 29.34], [2.22, 6.65, 26.64], [0.97, 8.09, 24.01], [1.36, 5.02, 21.0], [1.39, 2.69, 18.45], [4.09, 1.95, 29.34], [5.98, 2.3, 26.64], [4.74, 3.74, 24.01], [5.16, 0.73, 21.03], [0.28, 6.76, 18.47]], "largest_force_eV_per_A": 0.031}, "notes_on_the_results": {"warnings": ["The joined cell has rearranged, moving an atom of In in In by 2.4 Å, and another search could end elsewhere.", "The calculated cell of In differs in shape from its measured one by over 5%, so the fit and the strains may not be the real crystal's.", "In the joined cell, through much of the slab of In, some distances between neighbours have changed by about 0.4 Å beyond any strain, so it may no longer have the structure that is named."]}, "run_times": ["structure search with the learned potential PET-MAD and D3 (80 atoms): 172 s on 16 vCPUs (AMD EPYC).", "r²SCAN+rVV10 relaxation of a slab in our DFT code, 3 runs (35 to 80 atoms): 40 to 305 s each on 16 vCPUs (AMD EPYC, Intel Xeon).", "r²SCAN+rVV10 single point of a slab in our DFT code, 3 runs (35 to 80 atoms): 33 to 171 s each on 16 vCPUs (AMD EPYC)."]}